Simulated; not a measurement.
{"material": "amorphous Sn₇₅W₁₃In₁₂ oxide", "nominal_atomic_percent": {"In": 3.91, "O": 67.43, "Sn": 24.43, "W": 4.23}, "how_its_cells_were_made": "The learned potential PET-MAD-S 1.6 cooled 6 melts of about 99 atoms (starting temperature 3400 to 3800 K) at 76 to 83 K/ps, with its pressure corrected to DFT's, to 45% of their starting temperature, and then to 300 K in a few ps. VASP, in r²SCAN+rVV10 without spin, then relaxed each glass's atoms and volume at 0 K. Springs kept the hot anions from pairing. So fast a quench leaves more disorder than a real glass has, and the composition may really crystallise or unmix.", "cell": "Number 3 of 6. One cell's values scatter about the glass's.", "atoms_in_the_cell": {"In": 4, "O": 66, "Sn": 24, "W": 4}, "structure": {"method": "A learned potential's quench, last relaxed in r²SCAN+rVV10 by our DFT code.", "cubic_cell_side_angstrom": 10.909, "positions_angstrom": {"In": [[10.28, 1.01, 0.53], [1.05, 6.02, 6.74], [8.94, 9.61, 8.48], [4.45, 3.28, 2.91]], "O": [[1.43, 0.41, 4.28], [10.76, 5.16, 8.3], [1.89, 8.23, 2.55], [9.81, 2.65, 7.79], [1.73, 1.9, 7.25], [1.43, 5.9, 4.66], [2.28, 10.55, 1.37], [7.39, 8.67, 9.59], [4.0, 5.9, 5.41], [6.4, 1.88, 9.75], [4.83, 1.04, 3.23], [5.91, 7.13, 10.85], [0.2, 2.9, 5.01], [4.51, 4.52, 1.16], [9.92, 5.89, 5.88], [1.52, 4.6, 2.22], [2.64, 4.85, 7.37], [8.26, 7.14, 4.13], [8.4, 3.79, 5.27], [6.6, 10.83, 1.14], [9.15, 0.24, 9.89], [8.25, 1.47, 2.73], [0.02, 4.55, 0.18], [5.19, 8.51, 1.98], [4.25, 9.86, 10.68], [0.64, 8.04, 6.23], [0.69, 7.66, 0.37], [2.11, 5.03, 10.08], [9.03, 2.6, 10.82], [10.82, 10.54, 7.49], [7.91, 8.49, 1.55], [10.78, 2.09, 2.42], [9.43, 0.88, 5.23], [7.28, 4.72, 10.85], [5.75, 10.13, 6.67], [4.75, 7.16, 7.8], [2.87, 9.46, 6.93], [6.12, 2.52, 1.61], [3.96, 0.61, 8.58], [5.98, 3.9, 4.17], [1.19, 1.74, 10.62], [3.41, 7.09, 0.02], [3.4, 6.29, 2.87], [8.82, 4.25, 2.75], [5.63, 8.09, 4.96], [6.36, 6.27, 2.72], [6.69, 5.6, 5.95], [1.83, 9.89, 9.72], [6.76, 1.49, 5.02], [1.89, 7.14, 8.56], [8.15, 6.24, 8.08], [10.65, 6.57, 2.59], [4.88, 3.24, 7.11], [7.47, 3.5, 7.78], [10.42, 8.13, 8.87], [5.18, 4.97, 9.36], [2.96, 3.34, 4.51], [10.53, 10.02, 1.42], [9.21, 6.5, 0.07], [7.07, 10.18, 3.81], [10.27, 8.93, 3.7], [3.81, 1.09, 5.79], [8.5, 9.02, 6.34], [7.93, 0.43, 7.61], [2.74, 2.4, 1.97], [3.66, 2.53, 10.49]], "Sn": [[1.54, 2.28, 3.56], [3.52, 5.94, 9.0], [8.23, 1.87, 9.02], [6.77, 8.28, 3.24], [9.07, 4.38, 0.77], [2.46, 8.76, 0.44], [5.56, 3.43, 10.6], [9.76, 7.85, 5.32], [0.28, 6.29, 9.87], [1.92, 3.51, 0.41], [7.53, 5.23, 3.98], [4.77, 6.48, 1.46], [6.47, 3.16, 6.03], [9.4, 2.5, 3.94], [3.07, 3.09, 6.5], [7.43, 6.52, 9.82], [9.85, 8.08, 1.52], [0.96, 9.98, 2.96], [7.61, 10.76, 5.73], [6.11, 9.15, 0.18], [10.85, 1.41, 6.61], [2.96, 0.62, 10.42], [9.09, 4.64, 7.28], [1.13, 9.03, 7.99]], "W": [[4.12, 10.76, 6.99], [5.28, 6.76, 6.11], [1.56, 6.25, 2.97], [6.48, 0.95, 2.59]]}}, "density": {"method": "The volume that VASP's r²SCAN+rVV10 gave after the learned potential's quench.", "known_error": "It was 4% from the measured density (root mean square) in 45 oxide glasses and dense films.", "g_per_cm3": 6.52}, "thermal_conductivity": {"method": "Calculated by the harmonic theory of Allen and Feldman, in r²SCAN+rVV10 without spin, by our plane-wave PAW DFT code. That relaxed the cell's atoms again at its volume, to 0.003 eV/Å, and found its force constants by perturbation theory, at 500 eV and Γ. They were interpolated to 4×4×4 wavevectors, with the long-ranged forces of the Born charges. A mode's diffusivity sums its couplings to the others by the heat flux, and we gave that sum's delta function a Gaussian's standard deviation of 1.1 meV, which is four spacings of the lower half of the modes. The modes have Bose–Einstein statistics, and the structure is frozen at every temperature. Anharmonicity, the long free paths of sound waves, any electrons' heat and a film's interfaces are left out.", "known_error": "It usually reads low, and it failed its check on films. For about 55 bulk oxide glasses at room temperature, it gave a median 0.8 of the measured value, and 0.65 to 1.1 for eight in ten. About a quarter of those were measured as diffusivities, which we multiplied by our own heat capacities. For 19 oxide and nitride films the median was 0.8 too, but that range was 0.5 to 1.6, and it predicted the changes between one laboratory's films no better than assuming none. In–Zn and In–Ga–Zn oxides read 0.45 to 0.75, and no oxide of Hf or Zr could be checked. Other temperatures are nearly unchecked, and the cold values can be much lower still, as Si₃N₄'s was at 100 K.", "at_300_k_w_per_m_k": 0.7, "along_x_y_and_z_at_300_k_w_per_m_k": [0.736, 0.738, 0.627], "by_temperature_w_per_m_k": {"100 K": 0.391, "150 K": 0.517, "200 K": 0.601, "250 K": 0.659, "300 K": 0.7, "400 K": 0.751, "500 K": 0.778, "600 K": 0.795}}, "dielectric_response": {"method": "Perturbation theory in r²SCAN+rVV10 by our DFT code, on a shifted 2×2×2 mesh, with the ions' part from the harmonic modes at Γ. One soft mode can dominate that part in a cell.", "known_error": "These weren't themselves checked against measurements. In 356 oxide cells both constants were a median 2% above those of a method in VASP, whose static constant erred by about 25% against measured oxides. That one was 1.6 to 1.8 times too high for five of nine films with much La or Zr, and only 0.4 to 0.6 of the four highest measured constants, those of Nb₂O₅, SrTa₂O₆, LaLuO₃ and a bismuth borate.", "electronic_dielectric_constant": 4.13, "static_dielectric_constant": 13.1, "mean_born_charges_e": {"In": 3.44, "O": -2.02, "Sn": 4.18, "W": 4.85}}, "run_times": ["r²SCAN+rVV10 relaxation, perturbation theory with a field and Allen–Feldman sums in our DFT code (98 atoms): 605 s on 16 vCPUs (AMD EPYC)."]}